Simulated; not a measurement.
{"formula": "CaMgP2O7", "space_group": "P-1", "property": "point defect", "of": {"defect": "Mg on Ca's site"}, "method": {"name": "r²SCAN supercell at one k-point, searched from several starting structures in PBEsol, relaxed in VASP, given its energies by single points in our DFT code, corrected for its size, and set against HSE06's band edges", "program": "VASP 6.6.1 for the supercells' structures, with our DFT code for their energies, our DFT code for the band edges and the permittivity, and pydefect 0.10.1 for the correction", "known_error": "This sort of defect wasn't checked systematically, but donors' levels deeper than 0.1 eV were 0.4 eV from measured ones on average, and anion vacancies' 0.6 eV, and localised holes were up to 0.8 eV too deep; formation energies were 0.5 eV off for Schottky and Frenkel pairs, nearly all in halides, and a like calculation of neutral oxygen vacancies was 0.8 eV off. All those tests but the oxygen vacancies' had VASP's energies for the supercells, and not our DFT code's. The cells weren't relaxed again in our DFT code, which would usually change the energies only slightly. A capture's relaxation and emission peak are more sensitive to that."}, "notes": ["Charges from +2 to −2 were calculated, in a supercell of 88 atoms whose images lie 9.5 Å apart. There, at one mean-value k-point, away from Γ, VASP relaxed 16 defect structures with PBEsol, and then, with r²SCAN, the best at each charge that the defect held. A relaxation stops, often at its first step in the second functional, once it is predicted to gain under 4 meV more in the first or 8 meV in the second, and that gain is counted. One that runs out of steps may have up to 50 meV left. The size correction (after Kumagai and Oba) uses a static permittivity of 6.8 to 10.7 by axis.", "The remaining notes are on the crystal's structure and ground state.", "The gap in r²SCAN is typically 20 to 30% too narrow, by our tests."], "caution": "Some of these results are doubtful; see the notes after them.", "structure": {"cell": {"a": 6.437, "b": 6.531, "c": 6.622, "alpha": 66.14, "beta": 87.03, "gamma": 82.52}, "sites": [["Ca", "2i", 0.14, 0.2313, 0.3203], ["Mg", "2i", 0.3512, 0.4017, 0.7251], ["P", "2i", 0.142, 0.7307, 0.2493], ["P", "2i", 0.3709, 0.8615, 0.8276], ["O", "2i", 0.029, 0.3949, 0.7828], ["O", "2i", 0.066, 0.8838, 0.3631], ["O", "2i", 0.2195, 0.8947, 0.0169], ["O", "2i", 0.2716, 0.7066, 0.7534], ["O", "2i", 0.3283, 0.5542, 0.3646], ["O", "2i", 0.3743, 0.1023, 0.6575], ["O", "2i", 0.4158, 0.244, 0.063]], "relaxed_in": "r²SCAN", "starting_structure": "a guess, made by putting other elements into another crystal's structure, and relaxing or resizing it with learned potentials"}, "values": {"host_band_gap_eV": 7.22, "stable_charges": [1, 0], "transition_levels": [{"charges": "+1/0", "above_valence_band_eV": 1.3, "below_conduction_band_eV": 5.91, "kind": "hole localised at the defect"}], "formation_energy_with_fermi_level_at_valence_band_top_eV": {"+1": -0.69, "0": 0.61}, "formation_energy_with_fermi_level_in_mid_gap_eV": 0.61, "growth_for_these_energies": {"favours_the_defect": "most", "chemical_potentials_from_elements_at_0_K_eV": {"Mg": -5.52, "Ca": -6.8}, "in_equilibrium_with": ["solid Ca₂P₂O₇", "solid Mg₂P₂O₇ from the Materials Project"]}, "unpaired_electrons": {"+1": 1, "0": 0}, "capture_of_a_carrier": {"charge_before": 1, "captures": "electron", "zero_phonon_line_eV": 5.91, "relaxation_energy_eV": 1.58, "mean_phonon_energy_meV": 84, "huang_rhys_factor": 18.9, "classical_barrier_to_nonradiative_capture_eV": 2.98, "emission_peak_if_radiative_eV": 4.34, "emission_width_at_300_K_eV": 0.89}}, "ground_state": {"method": "r²SCAN", "program": "our DFT code", "energy_above_hull_meV_per_atom": 0, "magnetic_order": "none"}, "notes_on_the_results": {"notes": ["Aligned by the mean electrostatic potential, HSE06's valence-band top lies 0.85 eV below r²SCAN's, and its conduction-band bottom 0.29 eV above r²SCAN's, whose gap is 6.08 eV with the supercell's settings. Unless it is said below, a deep level stays put while those edges move, so its depth changes by that edge's shift.", "The formation energies and levels are from single points in our DFT code with r²SCAN, at the same k-point, on the structures that VASP relaxed: the perfect cell's and the defect's at charges of +2 and 0, and also as the trapped hole distorts it. The elements' energies are our DFT code's too, as the chemical potentials are. The structures, the spins, the orbitals that decide which states count and the relaxation that follows a capture are VASP's. So are r²SCAN's own gap and band edges above, and the energy by which the perfect crystal traps a carrier, which therefore compares only roughly with the energies here.", "At the level (+1/0) the hole is localised on a single O (one with 1 Mg and 1 P neighbours). Its energy is taken from the orbital that it empties, in the distorted cell with that orbital filled, since r²SCAN would spread it out, and moves with the valence-band top from r²SCAN to HSE06.", "At a charge of 0, it has 7 O at 2.05 to 2.84 Å, where Ca had 7 O at 2.28 to 2.68 Å. At a charge of +1 the defect has the localised hole. 66% of its orbital is on one O, with 23% on another O nearby. The first O's bond to P, of 1.50 Å, lengthens by 0.05 Å, and its bond to Mg, of 2.02 Å, lengthens by 0.12 Å. The angle between those two bonds opens from 144° to 158°.", "At a charge of +1 the defect can capture an electron from the conduction-band bottom, which frees 5.91 eV. The atoms then move, by 3.2 amu^½ Å in mass-weighted distance, and give 1.58 eV to phonons, so the emission peaks at 4.34 eV. Of that relaxation, 0.47 eV is the correction for the cell's size, mostly for the ions' polarisation beyond it. The motion and its forces are only those within the cell. By the forces that set off that motion, the phonons' mean energy is 84 meV, and so the Huang–Rhys factor is 19. That makes the band 0.86 eV wide at half its height in the cold, and 0.89 eV at 300 K. The two states' parabolas cross 3.0 eV up, which is the classical barrier to capture without light. Any error in HSE06's gap passes into these energies. Stiff modes rule the phonons' mean energy, so the Huang–Rhys factor is a lower bound. The electron is taken from its band's edge, though by this method it first traps itself in this crystal, by 1.15 eV, which would lower the zero-phonon line by as much. In our tests in GaN, this method's emission peaks were 0.15 to 0.9 eV too low.", "By this method a hole also traps itself in the perfect crystal, by 1.15 eV, so no more than the rest of its depth binds it to the defect.", "With the Fermi level at the valence-band top, the formation energy is 0.97 eV at a charge of +2. By these runs that charge is never stable, and in a larger cell the defect may not keep it.", "O₂ is taken as no richer than at 1000 K and 1 bar, and all else is at 0 K. With the Fermi level less than 0.69 eV above the valence-band top its energy is below zero, so it would form until it had pushed the Fermi level back.", "By this method, the last hole at a charge of +1 is bound hardly more deeply, if at all, than one that traps itself in the perfect crystal, which gains 1.15 eV with its self-interaction avoided. So it may belong or pass to the host, and that charge may not be stable. An electron that might trap itself beside it wasn't sought. Only the nearest neighbours are listed, so longer bonds may be left out. HSE06 often makes so wide a gap too narrow, by a few tenths of an eV or, in the widest, by over 2 eV, so levels may lie further from one edge or both than is given, and one just inside the true gap may be missed. The edges' error also passes into the formation energies of charged states, and of those with a shallow or localised carrier."]}, "run_times": {"this_property": ["Our DFT code, r²SCAN single point (22 atoms, 48 k-points): 14 s on 4 vCPUs (AMD EPYC).", "Our DFT code, HSE06 single point with band energies (22 atoms, 3×3×3 k-mesh, bands at 1 k-point): 82 s on 16 vCPUs (AMD EPYC).", "Our DFT code, r²SCAN single point with band energies (22 atoms, 80 k-points, bands at 4 k-points): 12 s on 16 vCPUs (AMD EPYC).", "Our DFT code, r²SCAN DFPT Γ-point phonons, permittivity and Born charges with their ground state (22 atoms, 48 k-points, further k-points of its own for the field's response): 58 s on 16 vCPUs (AMD EPYC).", "pydefect, finite-size charge corrections, 23 runs: 2 to 10 s each on 4 vCPUs (AMD EPYC), summing to 73 s.", "Our DFT code, r²SCAN single point, 4 runs (88 atoms, 1 k-point): from 16 s to 2.3 min on 4 vCPUs (Intel Xeon), summing to 3.5 min.", "Our DFT code, r²SCAN single point with band energies (22 atoms, 80 k-points, bands at 14 k-points): 76 s on 4 vCPUs (Intel Xeon).", "Its runs, timed or not, include those on the perfect crystal, and any on an element, but not those behind its hull of competing phases."]}}